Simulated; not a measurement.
{"material": "amorphous Si₃₈Ba₂₈Pb₂₂Te₁₂ oxide", "nominal_atomic_percent": {"Ba": 11.2, "O": 60.0, "Pb": 8.8, "Si": 15.2, "Te": 4.8}, "how_its_cells_were_made": "The learned potential PET-MAD-S 1.6 cooled 6 melts of about 99 atoms (starting temperature 3600 to 4300 K) at 79 to 95 K/ps, with its pressure corrected to DFT's, to 45% of their starting temperature, and then to 300 K in a few ps. VASP, in r²SCAN+rVV10 without spin, then relaxed each glass's atoms and volume at 0 K. Springs kept the hot anions from pairing. So fast a quench leaves more disorder than a real glass has, and the composition may really crystallise or unmix.", "cell": "Number 5 of 6. One cell's values scatter about the glass's.", "atoms_in_the_cell": {"Ba": 11, "O": 60, "Pb": 9, "Si": 15, "Te": 5}, "structure": {"method": "A learned potential's quench, last relaxed in r²SCAN+rVV10 by our DFT code.", "cubic_cell_side_angstrom": 11.962, "positions_angstrom": {"Ba": [[10.24, 9.04, 0.61], [5.53, 6.14, 6.14], [0.28, 5.88, 3.5], [0.01, 8.99, 7.34], [0.11, 1.88, 9.23], [4.59, 10.44, 7.13], [0.79, 6.46, 11.08], [5.41, 7.89, 11.25], [8.82, 1.48, 11.58], [11.55, 0.38, 1.76], [9.39, 5.88, 6.38]], "O": [[1.69, 8.93, 5.03], [6.17, 5.79, 3.55], [7.39, 4.12, 6.09], [4.39, 8.59, 4.78], [3.91, 1.32, 3.41], [4.73, 7.55, 8.54], [10.96, 7.72, 5.07], [3.15, 0.47, 8.0], [7.85, 9.62, 7.61], [9.24, 10.33, 9.81], [1.99, 3.51, 7.97], [4.86, 3.59, 5.74], [6.56, 1.62, 6.54], [2.41, 8.92, 8.5], [4.7, 11.89, 10.03], [6.67, 2.38, 4.09], [10.24, 2.98, 1.34], [6.56, 11.87, 11.95], [5.8, 5.49, 0.2], [7.19, 0.79, 9.58], [11.24, 10.03, 3.54], [10.91, 0.07, 10.9], [2.42, 1.21, 10.48], [0.55, 7.68, 1.51], [2.77, 6.64, 4.0], [2.68, 8.47, 11.84], [10.28, 7.15, 10.91], [2.48, 4.3, 10.63], [10.84, 4.14, 5.13], [8.11, 4.4, 11.24], [0.38, 4.78, 1.13], [4.64, 7.96, 2.0], [7.53, 7.76, 5.69], [4.39, 2.52, 9.32], [9.13, 5.56, 9.17], [3.41, 11.42, 5.15], [4.2, 10.65, 2.64], [8.01, 7.99, 9.76], [3.05, 7.25, 6.54], [7.33, 3.71, 1.61], [9.41, 8.28, 2.97], [11.09, 1.43, 4.16], [10.79, 4.28, 10.99], [6.64, 9.61, 1.31], [9.29, 9.73, 5.31], [0.85, 10.29, 0.7], [8.87, 11.24, 1.12], [6.82, 11.96, 2.62], [9.31, 2.94, 9.36], [10.11, 7.67, 8.2], [2.36, 6.26, 8.86], [8.09, 6.28, 1.22], [11.27, 11.47, 8.32], [1.4, 3.17, 4.54], [11.75, 9.59, 10.1], [6.75, 10.39, 5.45], [0.4, 2.39, 11.94], [1.82, 11.66, 3.07], [6.61, 10.16, 9.87], [8.95, 5.7, 3.74]], "Pb": [[7.87, 0.3, 4.8], [4.31, 5.7, 2.39], [5.62, 1.93, 2.13], [1.91, 10.33, 10.43], [3.19, 2.05, 5.84], [2.57, 2.67, 0.2], [6.88, 2.76, 8.53], [8.88, 3.44, 3.29], [0.8, 11.04, 4.92]], "Si": [[3.17, 7.53, 8.18], [10.82, 10.9, 9.75], [7.85, 9.31, 5.98], [9.35, 4.31, 10.19], [7.99, 9.53, 9.2], [6.27, 11.71, 10.35], [3.63, 1.06, 9.4], [3.37, 11.77, 3.58], [11.43, 3.65, 0.48], [2.9, 7.89, 5.01], [7.29, 11.1, 1.32], [10.28, 8.9, 4.21], [6.36, 2.97, 5.59], [9.47, 7.15, 9.55], [7.26, 4.96, 0.58]], "Te": [[3.3, 4.38, 8.94], [7.74, 6.93, 3.04], [11.83, 2.59, 5.41], [1.88, 8.98, 1.56], [5.43, 9.24, 3.12]]}}, "density": {"method": "The volume that VASP's r²SCAN+rVV10 gave after the learned potential's quench.", "known_error": "It was 4% from the measured density (root mean square) in 45 oxide glasses and dense films.", "g_per_cm3": 5.23}, "thermal_conductivity": {"method": "Calculated by the harmonic theory of Allen and Feldman, in r²SCAN+rVV10 without spin, by our plane-wave PAW DFT code. That relaxed the cell's atoms again at its volume, to 0.003 eV/Å, and found its force constants by perturbation theory, at 500 eV and Γ. They were interpolated to 4×4×4 wavevectors, with the long-ranged forces of the Born charges. A mode's diffusivity sums its couplings to the others by the heat flux, and we gave that sum's delta function a Gaussian's standard deviation of 0.96 meV, which is four spacings of the lower half of the modes. The modes have Bose–Einstein statistics, and the structure is frozen at every temperature. Anharmonicity, the long free paths of sound waves, any electrons' heat and a film's interfaces are left out.", "known_error": "It usually reads low, and it failed its check on films. For about 55 bulk oxide glasses at room temperature, it gave a median 0.8 of the measured value, and 0.65 to 1.1 for eight in ten. About a quarter of those were measured as diffusivities, which we multiplied by our own heat capacities. For 19 oxide and nitride films the median was 0.8 too, but that range was 0.5 to 1.6, and it predicted the changes between one laboratory's films no better than assuming none. In–Zn and In–Ga–Zn oxides read 0.45 to 0.75, and no oxide of Hf or Zr could be checked. Other temperatures are nearly unchecked, and the cold values can be much lower still, as Si₃N₄'s was at 100 K.", "cautions": ["Some of these results are doubtful; see the notes after them."], "at_300_k_w_per_m_k": 0.412, "along_x_y_and_z_at_300_k_w_per_m_k": [0.402, 0.425, 0.408], "by_temperature_w_per_m_k": {"100 K": 0.269, "150 K": 0.328, "200 K": 0.366, "250 K": 0.393, "300 K": 0.412, "400 K": 0.437, "500 K": 0.451, "600 K": 0.461}, "notes_on_the_results": {"cautions": ["In this cell, some interpolated modes away from Γ are imaginary, and are left out."]}}, "dielectric_response": {"method": "Perturbation theory in r²SCAN+rVV10 by our DFT code, on a shifted 2×2×2 mesh, with the ions' part from the harmonic modes at Γ. One soft mode can dominate that part in a cell.", "known_error": "These weren't themselves checked against measurements. In 356 oxide cells both constants were a median 2% above those of a method in VASP, whose static constant erred by about 25% against measured oxides. That one was 1.6 to 1.8 times too high for five of nine films with much La or Zr, and only 0.4 to 0.6 of the four highest measured constants, those of Nb₂O₅, SrTa₂O₆, LaLuO₃ and a bismuth borate.", "electronic_dielectric_constant": 3.35, "static_dielectric_constant": 12.6, "mean_born_charges_e": {"Ba": 2.73, "O": -2.0, "Pb": 2.76, "Si": 3.22, "Te": 3.4}}, "run_times": ["r²SCAN+rVV10 relaxation, perturbation theory with a field and Allen–Feldman sums in our DFT code (100 atoms): 740 s on 16 vCPUs (AMD EPYC)."]}